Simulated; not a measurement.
{"formula": "Li2CeP2", "space_group": "P-3m1", "property": "Seebeck coefficient against doping and temperature", "of": {"carriers": "holes"}, "method": {"name": "Boltzmann equation at a constant relaxation time, on r²SCAN's bands with spin–orbit coupling", "program": "The DFT code and BoltzTraP2 26.3.1", "known_error": "In our tests on 18 doped crystals with gaps under 1 eV in r²SCAN, it missed 76 measured coefficients by 24 μV/K in the median, and nine in ten by under 100."}, "notes": ["BoltzTraP2 interpolated the bands from 303 k-points that symmetry leaves distinct, and misses further points near the edges by about 1 meV.", "Each mass is that of one parabolic band with as many holes and the same conductivity or Seebeck coefficient. Those are of the holes alone, and count the undoped crystal's own among them.", "The values without an axis are for grains of all orientations side by side.", "While one sign of carrier conducts, the coefficient depends on how the relaxation time changes with energy, and not on its length. The second set of values has scattering in proportion to the density of states, which in doped crystals missed measurements by more, nearly always falling short, and sometimes had the wrong sign.", "Doping only moves the Fermi level in the static crystal's bands, which is crude at 10²¹ per cm³. Phonon drag and polarons are left out, and whether the crystal can be so doped or so heated isn't calculated.", "The remaining notes are on the crystal's structure and ground state.", "r²SCAN leaves the 4f electron of trivalent Ce at the Fermi level, which can make an insulator a metal. A partly filled 4f shell has several states in r²SCAN, and a calculation can end in one that is up to 0.1 eV per atom above the lowest."], "caution": "Some of these results are doubtful; see the notes after them.", "structure": {"cell": {"a": 4.152, "c": 6.656}, "sites": [["Li", "2d", "1/3", "2/3", 0.3787], ["Ce", "1a", 0, 0, 0], ["P", "2d", "1/3", "2/3", 0.7687]], "relaxed_in": "r²SCAN", "starting_structure": "a calculated one from the Materials Project"}, "values": {"net_doping_per_cm3": [1e+18, 1e+19, 1e+20, 1e+21], "seebeck_coefficient_microvolt_per_K": {"300 K": [740, 541, 345, 158], "600 K": [775, 628, 431, 238], "900 K": [561, 556, 469, 279]}, "seebeck_coefficient_with_scattering_by_density_of_states_microvolt_per_K": {"300 K": [634, 438, 256, 122], "600 K": [728, 569, 374, 192], "900 K": [543, 531, 429, 243]}, "seebeck_coefficient_by_axis_microvolt_per_K": {"a": {"300 K": [736, 538, 342, 159], "600 K": [773, 631, 435, 242], "900 K": [553, 552, 473, 284]}, "c": {"300 K": [746, 548, 350, 157], "600 K": [779, 622, 425, 230], "900 K": [578, 565, 461, 269]}}, "conductivity_over_relaxation_time_1e18_per_ohm_m_s": {"300 K": [0.016, 0.16, 1.6, 16], "600 K": [0.024, 0.16, 1.5, 15], "900 K": [0.37, 0.44, 1.5, 15]}, "conductivity_over_relaxation_time_by_axis_1e18_per_ohm_m_s": {"a": {"300 K": [0.016, 0.16, 1.6, 15], "600 K": [0.023, 0.15, 1.5, 15], "900 K": [0.37, 0.44, 1.5, 15]}, "c": {"300 K": [0.017, 0.17, 1.7, 17], "600 K": [0.025, 0.16, 1.6, 16], "900 K": [0.36, 0.44, 1.6, 14]}}, "undoped_seebeck_coefficient_microvolt_per_K": {"600 K": 790, "900 K": 562}, "undoped_seebeck_coefficient_with_scattering_by_density_of_states_microvolt_per_K": {"600 K": 768, "900 K": 544}, "undoped_seebeck_coefficient_by_axis_microvolt_per_K": {"a": {"600 K": 779, "900 K": 553}, "c": {"600 K": 812, "900 K": 579}}, "undoped_conductivity_over_relaxation_time_1e18_per_ohm_m_s": {"600 K": 0.014, "900 K": 0.36}, "undoped_conductivity_over_relaxation_time_by_axis_1e18_per_ohm_m_s": {"a": {"600 K": 0.014, "900 K": 0.36}, "c": {"600 K": 0.014, "900 K": 0.36}}, "undoped_carriers_of_each_sign_per_cm3": {"600 K": 8.9e+17, "900 K": 2.4e+19}, "fermi_level_below_the_valence_band_top_eV": {"300 K": [-0.14, -0.08, -0.02, 0.05], "600 K": [-0.33, -0.24, -0.12, 0.02], "900 K": [-0.34, -0.33, -0.23, -0.04]}, "conductivity_mass_in_electron_masses": {"300 K": [1.7, 1.7, 1.7, 1.8], "600 K": [1.8, 1.8, 1.8, 1.9], "900 K": [1.9, 1.9, 1.9, 1.9]}, "seebeck_mass_in_electron_masses": {"300 K": [6.7, 6.7, 6.7, 6.6], "600 K": [6.6, 6.6, 6.6, 6.6], "900 K": [6.2, 6.2, 6.2, 6.2]}, "highest_power_factor_over_relaxation_time_1e10_W_per_m_K2_s": {"300 K": 39, "600 K": 86, "900 K": 110}, "doping_at_that_power_factor_per_cm3": {"300 K": 1e+21, "600 K": 1e+21, "900 K": 1e+21}, "seebeck_coefficient_at_that_power_factor_microvolt_per_K": {"300 K": 158, "600 K": 238, "900 K": 279}, "gap_of_these_bands_eV": 0.85}, "ground_state": {"method": "r²SCAN", "program": "dft", "energy_above_hull_meV_per_atom": 10, "magnetic_order": "none"}, "notes_on_the_results": {"notes": ["The undoped crystal's own electrons and holes change the coefficient by 10 μV/K or more up to 10¹⁸ per cm³ at 600 K and up to 10¹⁹ at 900 K, and the second set's often at heavier doping and lower temperature too. Those values hang on the gap, and on giving electrons and holes the same relaxation time. r²SCAN usually makes a gap too narrow. HSE06 gives these bands a gap of 1.36 eV.", "The bands have a gap of 0.85 eV, against a gap of 0.92 eV without spin–orbit coupling. r²SCAN puts empty f bands too low and filled ones too high, so these results would be unreliable if the narrow f bands of Ce lay near a band edge, which this calculation doesn't tell.", "Within 0.3 eV of their top, the valence bands have maxima at Γ (one valley), at Γ (one valley, 0.03 eV lower), at a point near k = (0.11, 0.11, 0) (one valley, 0.03 eV lower), at a point near k = (0.04, 0.03, 0) (one valley, 0.15 eV lower) and further off at other points. Here k is in the reciprocal axes of the conventional cell. Valleys with a barrier of under 15 meV between them count as one.", "The undoped values hang on the gap, and the coefficient above all on the assumption that electrons and holes have the same relaxation time. At 300 K the gap is too wide for the sums to give them.", "The highest power factor is sought among the dopings of 10¹⁷ to 10²¹ per cm³ that give the coefficient the carriers' own sign, and leave the Fermi level within 0.5 eV of the gap. At 300, 600 and 900 K it is still rising at one of those limits.", "The remaining notes are on the crystal's structure and ground state.", "At its size, the gap in r²SCAN is typically 20 to 40% too narrow, by our tests, and can be under half the real one.", "Its Ce comes out tetravalent, with no moment, which is doubtful in a compound without N, O, F or Cl: in our tests Ce was trivalent in all 30 such compounds that had a gap and a measured structure, though most of their formulas ask for that. So the real crystal, if it exists, may have moments on Ce, and then a narrower gap or none, whatever the method's usual error."]}, "run_times": {"this_property": ["r²SCAN+SOC single point with band energies, 3 runs (5 atoms, 240 k-points): from 4 s (bands at 54 k-points) to 10 s (bands at 197 k-points) on 16 vCPUs (AMD EPYC), summing to 21 s.", "BoltzTraP2, band interpolation and Boltzmann transport (5 atoms, 12 bands, 303 irreducible k-points): 9 s on 4 vCPUs (AMD EPYC).", "BoltzTraP2, band interpolation and search for valleys (5 atoms, 12 bands, 303 irreducible k-points): 4 s on 4 vCPUs (AMD EPYC).", "Together these used 6.5 vCPU-minutes."]}}